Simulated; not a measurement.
{"formula": "BiCdO2I", "space_group": "P2_1/m", "property": "effective masses", "method": {"name": "r²SCAN+rVV10 without spin–orbit coupling or phonons, as the bare bands' conductivity masses, averaged over each edge's carriers at 300 K", "program": "The DFT code and BoltzTraP2 26.3.1", "known_error": "Without spin–orbit coupling, masses in compounds of Tl, Pb, Bi, Po or At can be far off, and in our tests on two lead chalcogenides were about four times the measured ones or more."}, "notes": ["A carrier's mass is the harmonic mean over directions.", "The distance to the next band is the least at one k-point, among the states within 0.1 eV of the edge.", "Spin–orbit coupling on its heavy atoms can change the masses markedly.", "Coordinates of k are in the reciprocal axes of the conventional cell.", "The remaining notes are on the crystal's structure and ground state.", "Without spin–orbit coupling, a wide gap in r²SCAN+rVV10 of an oxide of Bi is typically within about 10% of the measured edge of absorption.", "With spin–orbit coupling a gap in r²SCAN+rVV10 is usually too narrow, so it needn't be nearer the real one than the gap without."], "values": {"electron_mass_mₑ": 0.55, "electron_masses_by_direction_mₑ": {"at 3° from the normal to the bc plane": 0.35, "at 3° from c": 0.58, "along b": 1.1}, "electron_density_of_states_mass_mₑ": 0.64, "effective_density_of_conduction_states_at_300_K_per_cm3": 1.3e+19, "conduction_bottom_at": "zone-boundary point k = (0, 0, 0.5)", "distance_to_the_next_conduction_band_eV": 1.24, "hole_mass_mₑ": 1.6, "hole_masses_by_direction_mₑ": {"at 12° from [10−1]": 1.3, "along b": 1.3, "at 5° from [101]": 3.2}, "hole_density_of_states_mass_mₑ": 1.8, "effective_density_of_valence_states_at_300_K_per_cm3": 5.9e+19, "valence_top_at": "zone-boundary point k = (0.5, 0, −0.5)", "distance_to_the_next_valence_band_eV": 0.25}, "structure": {"cell": {"a": 6.829, "b": 4.211, "c": 7.692, "beta": 98.95}, "sites": [["Bi", "2e", 0.1666, 0.25, 0.3989], ["Cd", "2e", 0.1344, 0.25, 0.8962], ["O", "2e", -0.0095, 0.25, 0.1426], ["O", "2e", 0.9625, 0.25, 0.5976], ["I", "2e", 0.5173, 0.25, 0.7877]], "relaxed_in": "r²SCAN+rVV10", "starting_structure": "a calculated one from the Alexandria database"}, "ground_state": {"method": "r²SCAN+rVV10", "program": "dft", "energy_above_hull_meV_per_atom": 20, "magnetic_order": "none"}, "notes_on_the_results": {"notes": ["The remaining notes are on the crystal's structure and ground state.", "The crystal lies 20 meV per atom above another structure of this formula, one from our own calculations in space group C2/m."]}, "run_times": {"this_property": ["r²SCAN+rVV10 single point with band energies, 5 runs (10 atoms, 48 k-points): from 6 s (bands at 77 k-points) to 23 s (bands at 320 k-points) on 16 vCPUs (Intel Xeon), summing to 63 s.", "r²SCAN+rVV10 single point with band energies (10 atoms, 48 k-points, bands at 24 k-points): 12 s on 4 vCPUs (Intel Xeon).", "BoltzTraP2, band interpolation and Boltzmann transport (10 atoms, 3 bands, 602 irreducible k-points): 27 s on 4 vCPUs (AMD EPYC).", "Together these used 19 vCPU-minutes."]}}